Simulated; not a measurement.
{"formula": "Tl3Mn2USe6", "space_group": "C2/m", "property": "effective masses", "method": {"name": "r²SCAN+rVV10 without spin–orbit coupling or phonons, as the bare bands' conductivity masses, averaged over each edge's carriers at 300 K", "program": "The DFT code and BoltzTraP2 26.3.1", "known_error": "We have no test on magnets or on f bands, whose masses depend strongly on the functional."}, "notes": ["A carrier's mass is the harmonic mean over directions.", "The distance to the next band is the least at one k-point, among the states within 0.1 eV of the edge.", "A density-of-states mass is that of one band with both spins which would hold as many carriers.", "The moments are held in their order, which a real crystal may have lost at 300 K. Another order, even of nearly the same energy, can halve or double a heavy mass.", "In reality an actinide's 5f bands are much changed by spin–orbit coupling and by correlation, which are left out, so the figures for any edge that is made of them are only a rough guide.", "Coordinates of k are in the reciprocal axes of the conventional cell.", "The remaining notes are on the crystal's structure and ground state.", "A partly filled 5f shell has several states in r²SCAN, and a calculation can end in one that is up to 0.1 eV per atom above the lowest, with another gap and another ranking of the magnetic orders.", "The ground state's moments on uranium are the spins alone, without the orbital moments that spin–orbit coupling brings. The real moments on uranium, and their order, may be quite different, or they may vanish.", "r²SCAN puts the filled 5f levels of uranium too high and the empty ones too low, so the real gap may be much wider than r²SCAN's.", "r²SCAN+rVV10 can choose the wrong magnetic order, or give one to a crystal that really has none."], "caution": "Some of these results are doubtful; see the notes after them.", "values": {"electron_mass_mₑ": 1.2, "electron_masses_by_direction_mₑ": {"at 11° from [10−1]": 0.62, "at 21° from [101]": 2.2, "along b": 2.7}, "electron_density_of_states_mass_mₑ": 1.7, "effective_density_of_conduction_states_at_300_K_per_cm3": 5.4e+19, "conduction_bottom_at": "Γ", "distance_to_the_next_conduction_band_of_its_spin_eV": 0.07, "distance_to_the_conduction_bottom_of_the_other_spin_eV": 0.5, "hole_mass_mₑ": 0.83, "hole_masses_by_direction_mₑ": {"at 6° from a": 0.54, "along b": 0.79, "at 6° from the normal to the ab plane": 2.1}, "hole_density_of_states_mass_mₑ": 1.0, "effective_density_of_valence_states_at_300_K_per_cm3": 2.6e+19, "valence_top_at": "near k = (0.65, 0, −0.56)", "distance_to_the_next_valence_band_of_its_spin_eV": 0.14, "distance_to_the_valence_top_of_the_other_spin_eV": 0.22}, "structure": {"cell": {"a": 6.815, "b": 11.8, "c": 8.047, "beta": 106.38}, "sites": [["Tl", "2a", 0, 0, 0], ["Tl", "4g", 0, 0.3352, 0], ["Mn", "4h", 0, 0.1669, 0.5], ["U", "2d", 0, 0.5, 0.5], ["Se", "4i", 0.2277, 0, 0.6983], ["Se", "8j", 0.2348, 0.3311, 0.6982]], "relaxed_in": "r²SCAN+rVV10", "starting_structure": "a calculated one from the Alexandria database"}, "ground_state": {"method": "r²SCAN+rVV10", "program": "dft", "energy_above_hull_meV_per_atom": 0, "magnetic_order": "ferromagnetic", "kind_of_order_is_decided_in_this_method": false}, "notes_on_the_results": {"notes": ["HSE06 puts the conduction bottom near k = (0.67, 0, −0.29), so the electrons' masses may differ from these.", "HSE06 puts the valence top at zone-boundary point k = (0, 0, 0.5), so the holes' masses may differ from these.", "The gap of these bands, 0.54 eV, is well under HSE06's, 1.16, so their edges may be other states than the real ones, or have other shapes.", "The real crystal may be a metal, without these band edges.", "The remaining notes are on the crystal's structure and ground state.", "The magnetic order is undecided, since the lowest states are too close to rank with confidence.", "The gap depends on the order: in r²SCAN+rVV10 and on the same k-points, another state, with opposed spins and no net moment, has a gap that is 0.11 eV wider."]}, "run_times": {"this_property": ["r²SCAN+rVV10 single point with band energies, 6 runs (12 atoms, 192 k-points, spin-polarised): from 19 s (bands at 55 k-points) to 1.7 min (bands at 320 k-points) on 16 vCPUs, summing to 5.0 min.", "BoltzTraP2, band interpolation and Boltzmann transport (12 atoms, 9 bands, 570 irreducible k-points): 8 s on 4 vCPUs (AMD EPYC).", "Together these used 81 vCPU-minutes."]}}